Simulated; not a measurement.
{"formula": "CdBr2", "space_group": "R-3m", "property": "lattice thermal conductivity", "of": {"temperature_K": 300}, "method": {"name": "the phonons' Boltzmann equation with three-phonon, four-phonon and isotope scattering, and wave-like tunnelling between branches, on forces from r²SCAN+rVV10", "program": "The DFT code, phono3py 4.13 and FourPhonon 1.3, with our own scripts for the force constants", "known_error": "In our test of r²SCAN+rVV10 near 300 K on 14 crystals of layers or chains, and none of molecules, it was typically a factor of 1.4 from the measured value, and mostly too high."}, "notes": ["The conductivity is a mean over directions, for the perfect lattice as it is at 0 K, whether or not that survives to this temperature.", "The force constants were fitted to the forces in 124 randomly displaced supercells, with Born charges found by perturbation theory with r²SCAN.", "Across weak bonds the value is the least sure: in three layered crystals, other random supercells moved it by 11 to 24%, and the ratio of the best direction to the worst by up to 37%.", "The strongest bonds set the cubic forces' share, which says little of a loosely held atom.", "The carriers' medians are weighted by the heat that each mode carries, and that of the free path needn't be the product of the other two. These medians follow whichever modes still carry the heat, so more scattering can raise them.", "The carriers' speed along a direction is only its part that way, and the figures that name no direction are of the mean.", "Branches are counted from the lowest at each wavevector.", "The phonons' mesh has 2,025 wavevectors, and a listed mode's share of the heat is that of all its equivalent wavevectors together. The modes nearest Γ also stand for the longer waves that the mesh misses, so their shares, and those of the lowest frequencies, depend on the mesh.", "Tunnelling between branches is in the conductivity, and is left out of the shares of the heat and of the medians.", "An element's sites are numbered in the order in which the structure lists them.", "Wavevectors q are in the reciprocal axes of the conventional cell.", "The remaining notes are on the crystal's structure and ground state.", "The gap of a halide in r²SCAN+rVV10 is typically 25 to 35% too narrow, by our tests."], "caution": "Some of these results are doubtful; see the notes after them.", "values": {"conductivity_W_per_m_K": 1.8, "conductivity_by_axis_W_per_m_K": {"a": 2.3, "b": 2.3, "c": 0.61}, "isotopically_pure_conductivity_W_per_m_K": 1.8, "conductivity_in_100_nm_grains_W_per_m_K": 1.4, "conductivity_by_axis_within_one_100_nm_grain_W_per_m_K": {"a": 1.9, "b": 1.9, "c": 0.42}, "frequency_below_which_heat_is_carried_in_100_nm_grains_cm-1": {"50%": 41, "90%": 91}, "percent_of_heat_by_the_lowest_three_branches_in_100_nm_grains": 43, "lattice_thermal_diffusivity_mm2_per_s": 1.2, "isochoric_heat_capacity_MJ_per_m3_K": 1.41, "heat_carriers": {"median_free_path_nm": 13, "median_speed_km_per_s": 1.6, "median_lifetime_ps": 7.5, "percent_of_heat_capacity_that_carries_half_the_heat": 2.8}, "heat_carriers_along_the_best_direction": {"median_speed_km_per_s": 1.3, "median_lifetime_ps": 6.1, "percent_of_heat_capacity_that_carries_half_the_heat": 2.2}, "heat_carriers_along_the_worst_direction": {"median_speed_km_per_s": 1.0, "median_lifetime_ps": 31, "percent_of_heat_capacity_that_carries_half_the_heat": 0.22}, "frequency_below_which_heat_is_carried_cm-1": {"50%": 36, "90%": 83}, "percent_of_heat_by_frequency_cm-1": {"0 to 20": 18, "20 to 40": 38, "40 to 60": 21, "60 to 80": 12, "80 to 100": 5, "100 to 120": 3, "over 120": 4}, "percent_of_heat_by_branch": {"1": 14, "2": 13, "3": 21, "4": 13, "5": 15, "6": 11, "7 to 18": 11}, "modes_that_carry_the_most_heat": [{"branch": 3, "at": "q = (1/15, 0, 0)", "equivalent_wavevectors": 6, "frequency_cm-1": 20, "speed_km_per_s": 3.1, "lifetime_ps": 34, "percent_of_heat": 3.1}, {"branch": 3, "at": "q = (1/15, 0, 1/3)", "equivalent_wavevectors": 6, "frequency_cm-1": 20, "speed_km_per_s": 3.0, "lifetime_ps": 34, "percent_of_heat": 2.6}, {"branch": 3, "at": "q = (0, 1/15, 1/3)", "equivalent_wavevectors": 6, "frequency_cm-1": 21, "speed_km_per_s": 3.0, "lifetime_ps": 28, "percent_of_heat": 2.1}, {"branch": 3, "at": "q = (0, 0, 1/3)", "equivalent_wavevectors": 2, "frequency_cm-1": 6, "speed_km_per_s": 2.0, "lifetime_ps": 300, "percent_of_heat": 1.6}, {"branch": 2, "at": "q = (1/15, 0, 0)", "equivalent_wavevectors": 6, "frequency_cm-1": 11, "speed_km_per_s": 1.7, "lifetime_ps": 48, "percent_of_heat": 1.4}, {"branch": 4, "at": "q = (1/15, 0, 2/3)", "equivalent_wavevectors": 6, "frequency_cm-1": 21, "speed_km_per_s": 2.8, "lifetime_ps": 29, "percent_of_heat": 1.4}, {"branch": 2, "at": "q = (0, 1/15, 1/3)", "equivalent_wavevectors": 6, "frequency_cm-1": 11, "speed_km_per_s": 1.6, "lifetime_ps": 53, "percent_of_heat": 1.2}, {"branch": 4, "at": "q = (0, 1/15, 2/3)", "equivalent_wavevectors": 6, "frequency_cm-1": 23, "speed_km_per_s": 2.9, "lifetime_ps": 20, "percent_of_heat": 1.0}], "heat_capacity_weighted_anharmonic_linewidth_percent_of_frequency": 4.4, "cubic_forces_at_classical_thermal_displacements_percent_of_harmonic": 25, "four_phonon_percent_of_heat_carrying_phonons_scattering": 12, "tunnelling_percent_of_conductivity": 6}, "structure": {"cell": {"a": 3.98, "c": 37.706}, "sites": [["Cd", "3a", 0, 0, 0], ["Cd", "3b", 0, 0, 0.5], ["Br", "6c", 0, 0, 0.1251], ["Br", "6c", 0, 0, 0.2918]], "relaxed_in": "r²SCAN+rVV10", "starting_structure": "a calculated one from the Open Quantum Materials Database"}, "ground_state": {"method": "r²SCAN+rVV10", "program": "dft", "energy_above_hull_meV_per_atom": 0, "magnetic_order": "none"}, "notes_on_the_results": {"notes": ["The conductivity would be 14% higher without four-phonon scattering, and 5% lower in the relaxation-time approximation.", "Our own correction for the longest sound waves, which phono3py's mesh samples poorly, gives 6% of the conductivity.", "The grains' walls are taken to scatter every phonon. The conductivity in grains includes 0.10 W/(m K) of tunnelling, which was calculated again with the walls' scattering added to the modes' widths. The values by axis within one grain include tunnelling.", "Tunnelling isn't calculated again for the mean values without four-phonon scattering and with one isotope of each element, but is held at 0.10 W/(m K).", "By the fitted force constants, the lowest optical mode at Γ is 19 cm⁻¹, moving the atoms mostly perpendicular to c, with 56% of its kinetic energy on Br (28% on Br2 and 28% on Br1) and 44% on Cd (22% on Cd2 and 22% on Cd1); and the lowest mode of the waves that double the cell, at q = (0, 0, 3/2), is 13 cm⁻¹, moving the atoms mostly perpendicular to c, with 58% of its kinetic energy on Br (58% on Br2) and 42% on Cd (42% on Cd1). Under 40 cm⁻¹ the fit can be off by tens of cm⁻¹, and can hide a weak instability. A mode can be low because its atoms are heavy, so these shares needn't show which atom is held most loosely.", "At 300 K its phonons are strongly damped. Heat then also shifts their frequencies, which is left out, and can change the value by a third or more.", "A separate calculation of its harmonic spectrum, by frozen waves, found no imaginary mode at its own wavevectors."]}, "run_times": {"this_property": ["Drawing of randomly displaced supercells: 1 s on 4 vCPUs (AMD EPYC).", "r²SCAN+rVV10 single point, 126 runs: from 7 s (18 atoms, 4 k-points) to 26 s (30 atoms, 4 k-points) on 4 vCPUs (Intel Xeon), summing to 36 min.", "r²SCAN+rVV10 single point, 2 runs (30 atoms, 10 k-points): 14 s each on 16 vCPUs (Intel Xeon).", "r²SCAN DFPT permittivity and Born charges with their ground state (6 atoms, 64 k-points, further k-points of its own for the field's response): 38 s on 4 vCPUs (Intel Xeon).", "phono3py and FourPhonon, phonon Boltzmann transport with three-phonon scattering and randomly sampled four-phonon processes, after a fit of force constants to given forces (6 atoms, 2,025 three-phonon q-points): 3.0 min on 16 vCPUs (AMD EPYC).", "Together these used 3.4 vCPU-hours."]}}